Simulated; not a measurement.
{"formula": "PaOBr2", "space_group": "R3m", "property": "relaxed structure and formation energy", "method": {"name": "r²SCAN+rVV10", "program": "dft", "known_error": "On compounds of Pa to Cm in our tests, with or without rVV10, it missed over 50 measured formation enthalpies by 0.07 to 0.08 eV per atom and 147 volumes by 2.2% on average. Its competing phases and elements may have used any of our builds. Put on one zero, their energies agreed within 0.13 meV per atom in nine of ten, but about one magnetic run in fifty ended in another state."}, "notes": ["The values with spin–orbit coupling rest on a further run, with no atom moved and the spins started along c. All the others leave it out. With Pa to Cm we haven't tested the coupling's effect on the formation energy against measurement, and it can differ much between functionals and between programs.", "The hull is built from a list of measured and predicted phases of these elements, in the same method. Most of those were relaxed by a learned potential and then loosely by DFT, which in a few left the potential's cell as it was.", "In our tests the cohesive energies of Th to Cm missed by up to 1 eV per atom.", "A label such as Br1 counts that element's sites, in the structure's order.", "The formation energy is relative to tetragonal Pa, O₂ molecules and solid Br₂.", "Our list of phases has no other structure of this formula, so none was compared.", "Few compounds of Pa have been made, so a missing competing phase is likelier than usual.", "A partly filled 5f shell has several states in r²SCAN, and a calculation can end in one that is up to 0.1 eV per atom above the lowest, with another gap and another ranking of the magnetic orders.", "The moments on protactinium are the spins alone, without the orbital moment, which opposes the spin and is usually as large or larger. The real moments on protactinium, and their order, may be quite different, or they may vanish.", "Protactinium has no stable isotope, so this crystal is radioactive.", "r²SCAN+rVV10 can give a metal moments that are too large, or that the real one lacks, and can choose the wrong order."], "caution": "Some of these results are doubtful; see the notes after them.", "structure": {"cell": {"a": 3.834, "c": 22.302}, "sites": [["Pa", "3a", 0, 0, 0], ["O", "3a", 0, 0, 0.3333], ["Br", "3a", 0, 0, 0.5703], ["Br", "3a", 0, 0, 0.763]], "relaxed_in": "r²SCAN+rVV10", "before_relaxation": {"source": "a calculated one from the Alexandria database", "space_group": "R3m", "cell": {"a": 3.866, "c": 24.739}, "sites": [["Pa", "3a", 0, 0, 0], ["O", "3a", 0, 0, 0.3334], ["Br", "3a", 0, 0, 0.5797], ["Br", "3a", 0, 0, 0.7537]]}}, "values": {"formation_energy_eV_per_atom": -2.555, "energy_above_hull_meV_per_atom": 0, "cohesive_energy_eV_per_atom": 5.72, "band_gap_eV": 0.0, "states_at_fermi_level_per_eV_per_atom": 0.05, "unenhanced_sommerfeld_coefficient_mJ_per_K2_per_mol_of_atoms": 0.11, "density_g_per_cm3": 7.14, "volume_Å3_per_atom": 23.65, "magnetic_order": "ferromagnetic", "kind_of_order_is_decided_in_this_method": false, "net_moment_μB_per_formula_unit": 1.0, "formation_energy_with_spin_orbit_eV_per_atom": -2.562, "band_gap_with_spin_orbit_eV": 0.0, "states_at_fermi_level_with_spin_orbit_per_eV_per_atom": 0.11, "dimensions_of_bonding": 2, "is_polar": true, "nearest_neighbours_Å": {"Pa–O": 2.21, "Pa–Br": 3.08}, "neighbours": {"Pa": "3 O at 2.21 Å and 6 Br (3 at 3.08 and 3 at 3.09 Å)", "O": "3 Pa at 2.21 Å", "Br1": "3 Pa at 3.09 Å", "Br2": "3 Pa at 3.08 Å"}, "shortest_distances_of_other_pairs_Å": {"Pa–Pa": 3.83}, "lowest_mixture_of_other_formulas": [{"formula": "PaBr4", "space_group": "I4_1/a", "share_of_atoms": 0.625, "formation_energy_eV_per_atom": -1.688, "structure_is_by_analogy": true}, {"formula": "PaO2", "space_group": "Fm-3m", "share_of_atoms": 0.375, "formation_energy_eV_per_atom": -3.884, "structure_is_from": "the Materials Project"}], "energy_above_that_mixture_meV_per_atom": -44}, "notes_on_the_results": {"notes": ["DFT reaches this structure both by itself and after a learned potential has taken the relaxation's first steps. No distortion of lower symmetry was looked for, except any that an order of spins or orbitals brings, so the crystal may be unstable against one.", "The states at the Fermi level are averaged over about 0.1 eV. Its bands overlap so little that this average may be what gives it most of them, so they and the Sommerfeld coefficient are only rough.", "Through its 3 O and 6 Br, Pa shares faces with 6 Pa.", "The strongest bonds, judged by their lengths, form layers, and the shortest contact between those is Br–Br at 3.84 Å.", "The PaBr₄ in the mixture lies 4 meV per atom below a measured form, which is in space group I4_1/amd (COD 1527192).", "The magnetic order is undecided, since the lowest states are too close to rank with confidence.", "Any gap is under 0.05 eV, as the valence and conduction bands touch or nearly do. They are at most 0.02 eV apart. r²SCAN puts the filled 5f levels of protactinium too high and the empty ones too low, which can close a gap, and then makes its magnetic order unreliable. Such salts are usually insulators, so the real crystal may well have a gap.", "With spin–orbit coupling it has no gap, as the valence and conduction bands, of both spins together, overlap by at least 0.08 eV."]}, "run_times": {"relaxation_and_ground_state": ["The learned potential PET-MAD, first guess at the structure, which DFT may not use (4 atoms): 15 s on 4 vCPUs (AMD EPYC).", "r²SCAN+rVV10 single point, 11 runs: from 5 s (4 atoms, 100 k-points, spin-polarised) to 15 s (4 atoms, 400 k-points, spin-polarised) on 4 vCPUs (AMD EPYC), summing to 1.7 min.", "r²SCAN+rVV10 single point, 6 runs (spin-polarised, light settings): from 6 s to 12 s (both of those: 8 atoms, 128 k-points) on 16 vCPUs (AMD EPYC), summing to 54 s.", "r²SCAN+rVV10 relaxation, 3 runs (4 atoms, spin-polarised): from 5 s (100 k-points, 2 steps) to 18 s (242 k-points, 6 steps) on 4 vCPUs (AMD EPYC), summing to 31 s.", "r²SCAN+rVV10 relaxation, 2 runs (spin-polarised): 8 s (4 atoms, 400 k-points, 2 steps) and 13 s (8 atoms, 200 k-points, 4 steps) on 16 vCPUs (AMD EPYC).", "r²SCAN+rVV10 single point with band energies, 2 runs (4 atoms, 400 k-points, spin-polarised): 10 s (bands at 155 k-points) and 23 s (bands at 970 k-points) on 16 vCPUs.", "r²SCAN+rVV10 single point with band energies, 3 runs (4 atoms, 400 k-points, spin-polarised): from 9 s (bands at 27 k-points) to 12 s (bands at 3 k-points) on 4 vCPUs (AMD EPYC), summing to 31 s.", "r²SCAN+rVV10 single point with density of states (4 atoms, 1,728 k-points, spin-polarised): 36 s on 16 vCPUs (AMD EPYC).", "r²SCAN+rVV10+SOC single point with density of states (4 atoms, 1,728 k-points): 27 s on 16 vCPUs (AMD EPYC).", "r²SCAN+rVV10+SOC single point with band energies (4 atoms, 1,728 k-points, bands at 15 k-points): 23 s on 16 vCPUs (AMD EPYC).", "Together these used 64 vCPU-minutes."]}}